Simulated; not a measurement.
{"formula": "BaMg3Al2", "space_group": "C2/m", "property": "electric field gradients and quadrupole couplings", "method": {"name": "r²SCAN", "program": "dft", "known_error": "In our tests on 74 crystals, 83 quadrupole couplings of various elements lay typically 10% from the measured ones, and within 25% four times in five, though small ones can be far off."}, "notes": ["The gradients are for atoms at rest. Vzz is the tensor's principal value of largest size. A coupling is the size of eQVzz/h, for the isotope's tabulated quadrupole moment Q (Stone, IAEA, INDC(NDS)-0833, 2021). A site's number counts its element's sites in the structure's order."], "caution": "Some of these results are doubtful; see the notes after them.", "values": {"sites": {"Ba": {"Vzz_1e21_V_per_m2": 3.18, "asymmetry": 0.67, "isotope": "137Ba", "quadrupole_coupling_size_MHz": 18.1, "highest_NQR_line_MHz": 9.74}, "Mg1": {"Vzz_1e21_V_per_m2": 1.08, "asymmetry": 0.33, "isotope": "25Mg", "quadrupole_coupling_size_MHz": 5.2, "highest_NQR_line_MHz": 1.53}, "Mg2": {"Vzz_1e21_V_per_m2": -0.27, "asymmetry": 0.9, "isotope": "25Mg", "quadrupole_coupling_size_MHz": 1.3, "highest_NQR_line_MHz": 0.349}, "Mg3": {"Vzz_1e21_V_per_m2": 1.65, "asymmetry": 0.4, "isotope": "25Mg", "quadrupole_coupling_size_MHz": 7.93, "highest_NQR_line_MHz": 2.31}, "Al1": {"Vzz_1e21_V_per_m2": 0.65, "asymmetry": 0.66, "Vzz_axis": "along a", "isotope": "27Al", "quadrupole_coupling_size_MHz": 2.31, "highest_NQR_line_MHz": 0.646}, "Al2": {"Vzz_1e21_V_per_m2": -0.73, "asymmetry": 0.48, "Vzz_axis": "along c (towards a neighbouring Al)", "isotope": "27Al", "quadrupole_coupling_size_MHz": 2.57, "highest_NQR_line_MHz": 0.741}}}, "structure": {"cell": {"a": 17.241, "b": 4.706, "c": 8.783, "beta": 114.16}, "sites": [["Ba", "4i", 0.154, 0, 0.0758], ["Mg", "4i", 0.0342, 0, 0.3584], ["Mg", "4i", 0.3199, 0, 0.5548], ["Mg", "4i", 0.4088, 0, 0.3248], ["Al", "4i", 0.1833, 0, 0.6694], ["Al", "4i", 0.4809, 0, 0.8418]], "relaxed_in": "r²SCAN", "starting_structure": "a calculated one from the Alexandria database"}, "ground_state": {"method": "r²SCAN", "program": "dft", "energy_above_hull_meV_per_atom": 35, "magnetic_order": "none"}, "notes_on_the_results": {"notes": ["At Al1, a coarser mesh of k-points changes the gradient by 13%.", "By Löwdin's projections, Al1's p orbital along the axis of Vzz holds 1.08 electrons, and the two across it 1.11 each on average; Al2's p orbital along the axis of Vzz holds 1.01 electrons, and the two across it 0.99 each on average. These counts move charge from anions to cations, so they compare only between sites with like neighbours, and to about 0.03 electron. In our tests an imbalance of under 0.2 electron followed the gradient poorly.", "At Ba, Mg1, Mg2 and Mg3, a coarser mesh of k-points may change the gradient by up to a quarter, or by 0.04 × 10²¹ V/m² where it is small.", "Where the asymmetry is near 1, Vzz's sign and axis say little."]}, "run_times": {"this_property": ["r²SCAN single point with electric field gradients, 2 runs (12 atoms): 10 s (288 k-points) and 11 s (648 k-points) on 16 vCPUs (AMD EPYC).", "r²SCAN single point (12 atoms, 288 k-points): 15 s on 16 vCPUs (AMD EPYC).", "Together these used 9.6 vCPU-minutes."]}}